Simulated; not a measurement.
{"material": "amorphous SiO₂/largely crystalline HfO₂ with an oxide layer of 75% Sc and 25% Mg", "family": "dipole layers between amorphous silica and largely crystalline hafnia", "design": {"dopant": "Mg", "codopant": "Sc", "share": 75}, "added_cations_1e14_per_cm2": {"Mg": 1.81, "Sc": 5.44}, "method": "Learned potentials made this structure. NEP89 quenched the two films, and PET-MAD relaxed them, and then, with every mass set to 25 u, melted the middle of the stack at 5000 K, held it at 3200 K for 4.5 ps, cooled it to 1400 K in 9 ps and then to 100 K, and relaxed it. r²SCAN at 500 eV (PAW, Γ point, dipole correction) then relaxed it for up to 12 steps, towards 0.12 eV/Å. Atoms tagged 0 stayed where the potentials put them, and those tagged 2 moved as one body. The undoped stacks' and crystalline oxides' values were calculated beforehand in the DFT code, with the same PAW files. A threshold shift is the vacuum step of a blank, which is the same stack with a layer of HfO₂, less this stack's.", "check_against_measurements": "This method missed its check: for six elements, differences between mean shifts were 0.32 V off, where 0.25 was allowed and predicting no change gives 0.44. That supports a large change's direction, and not its size. The other quantities are unchecked. Measured with Sc alone, in other stacks: −0.05 V for a whole film of its oxide, with fixed charge taken out (Adachi et al., ECS Transactions 11(4), 157, 2007).", "limits": "There is no silicon channel, gate metal or fixed charge, and the layer was put at the interface by hand. The potentials have no explicit long-range electrostatics. PET-MAD's energies favour large dipoles more than r²SCAN's do, so it probably exaggerates differences between layers. The slab's free faces can set its gap. The melt's height is fixed by an assumed volume for each oxide, which the added thickness mostly repeats.", "note": "This is one small glass. Its step scatters from glass to glass by 0.6 to 1.2 V, depending on the layer, so only the mean of many is a prediction. A state's shares are as the DFT code divides it among the atoms, and another division would give other shares.", "zero_of_the_shifts": "The blank only adds HfO₂ to HfO₂, which should shift nothing, yet its vacuum step lies 0.26 ± 0.05 V from that of the stack with no layer, for an unknown cause. So the zero of these shifts is unsure by about that much, and those from the blank were mostly more negative than the measured ones. This layer's mean shift is negative from the blank and positive from the stack with no layer, so the calculation doesn't show which way it moves a threshold.", "threshold_shift_of_all_cells_V": {"mean": -0.183, "standard_error": 0.07, "cells": 128, "mean_from_the_stack_with_no_layer": 0.082}, "r2SCAN": {"vacuum_step_hafnia_less_silica_eV": -0.43, "slab_gap_eV": 3.856, "highest_filled_state_shares": {"Si": 0.0, "O": 0.93, "Hf": 0.05, "Sc": 0.01, "Mg": 0.01}, "lowest_empty_state_shares": {"Si": 0.13, "O": 0.58, "Hf": 0.01, "Sc": 0.07, "Mg": 0.21}, "threshold_shift_V": -1.653, "largest_force_left_eV_per_angstrom": 0.095, "dopants": {"Mg": {"effective_coordination_number": 4.02, "oxygen_bond_angstrom": 2.082, "share_of_its_oxygens_on_Si": 0.62, "share_of_its_oxygens_on_Hf": 0.38}, "Sc": {"effective_coordination_number": 4.68, "oxygen_bond_angstrom": 2.039, "share_of_its_oxygens_on_Si": 0.5, "share_of_its_oxygens_on_Hf": 0.59}}, "Si_O_Si_bridges": 42, "oxygens_on_one_Si": 12, "O_O_bonds": 0}, "structure_from_the_learned_potentials": {"cell_angstrom": [10.5, 10.5, 29.0], "elements": "Si Si Si O O Si O Si O O O O O Si O Si O Si O O O Si O O Si O O O O O Si Si Si O Si Si O Si O O O O Si O Si O O O O O Si Si O O O Si Si O O O Si O O Si O O O O O O O O Hf O O O Hf O O O O O O O O O O O Hf Hf O O O O Hf O Hf Hf Hf Hf Hf O O O O Hf O Hf O Hf Hf O O O O Hf O O Hf O Hf Hf Hf O O Hf Hf O Hf Hf O O O O Hf O O O O O O O O O O O Sc Sc O O O O Sc O Mg O Sc Sc O O Sc Mg O", "tags": "1000001001111010101000100000111111001100000110100011111111101111011010001222122122122221111112211121212112121222112111222112211122122121112212211111111111111111111", "positions_angstrom": [[5.473, 5.789, 11.603], [4.351, 6.326, 9.065], [2.448, 8.462, 8.216], [2.838, 4.144, 6.376], [7.627, 9.33, 5.518], [5.653, 1.527, 7.966], [5.089, 0.824, 9.3], [7.677, 0.293, 6.213], [6.146, 0.677, 6.646], [6.91, 4.674, 15.63], [8.748, 5.021, 12.405], [4.147, 6.104, 10.661], [5.522, 7.798, 15.176], [7.079, 5.138, 6.319], [8.239, 9.426, 11.778], [1.261, 4.443, 6.626], [3.142, 3.368, 12.308], [0.442, 7.311, 6.567], [3.967, 9.815, 11.208], [1.574, 8.473, 6.833], [0.241, 3.421, 5.825], [9.214, 2.897, 6.141], [9.217, 4.152, 9.965], [8.537, 1.519, 5.482], [8.112, 7.9, 6.149], [5.745, 7.101, 8.907], [7.882, 7.853, 7.77], [10.353, 6.924, 8.018], [1.186, 3.524, 10.624], [0.277, 10.11, 11.52], [0.117, 7.453, 9.506], [9.287, 9.942, 10.72], [8.194, 5.039, 10.922], [0.421, 6.078, 10.329], [7.291, 6.694, 8.759], [4.309, 4.074, 7.055], [6.168, 7.171, 11.937], [8.913, 1.42, 14.885], [3.362, 9.729, 8.564], [4.557, 2.524, 7.367], [8.149, 4.062, 5.757], [8.451, 0.153, 7.631], [8.473, 1.536, 8.499], [9.626, 8.677, 9.766], [3.729, 0.22, 9.862], [7.405, 5.312, 7.91], [1.571, 8.274, 9.626], [3.285, 7.091, 8.131], [7.002, 2.208, 8.569], [9.685, 7.836, 5.714], [4.475, 9.726, 12.838], [0.407, 0.389, 12.992], [8.176, 6.499, 10.097], [4.917, 5.184, 13.004], [10.209, 1.548, 15.873], [3.934, 1.519, 14.826], [2.071, 2.492, 11.464], [9.01, 0.87, 9.934], [9.426, 0.673, 13.556], [4.376, 4.826, 8.489], [3.761, 4.199, 13.574], [6.553, 4.74, 10.916], [2.862, 5.142, 14.506], [0.299, 4.52, 9.733], [0.984, 4.418, 8.246], [2.702, 1.38, 10.401], [5.968, 9.658, 13.407], [9.368, 2.627, 7.739], [2.46, 1.522, 15.464], [7.318, 6.586, 5.584], [1.026, 5.926, 5.988], [5.529, 4.662, 6.129], [1.348, 10.029, 19.353], [3.795, 6.435, 21.695], [6.282, 1.189, 23.454], [3.795, 9.935, 21.697], [6.412, 3.032, 19.319], [6.324, 6.436, 21.498], [1.077, 6.431, 21.519], [2.356, 1.269, 19.655], [6.281, 4.687, 23.452], [3.483, 1.182, 23.515], [5.611, 1.196, 19.768], [8.722, 8.183, 23.518], [1.037, 4.682, 23.475], [6.282, 8.192, 23.448], [9.052, 2.928, 21.703], [7.624, 8.1, 19.56], [6.302, 9.789, 19.384], [6.559, 2.752, 16.063], [5.087, 8.109, 19.816], [10.458, 4.742, 19.8], [7.799, 2.61, 17.733], [6.324, 9.942, 21.494], [2.334, 6.433, 23.098], [10.397, 8.261, 19.863], [1.312, 6.525, 19.427], [9.348, 4.809, 18.056], [10.169, 1.18, 21.998], [9.386, 1.111, 17.898], [7.575, 9.934, 23.082], [2.568, 9.959, 17.743], [1.079, 9.934, 21.517], [5.366, 9.468, 17.604], [10.406, 6.58, 17.949], [2.334, 2.931, 23.098], [7.983, 6.351, 17.776], [10.166, 4.68, 22.0], [8.084, 6.813, 14.386], [7.575, 6.433, 23.085], [2.334, 9.933, 23.099], [9.051, 9.931, 21.701], [2.424, 8.255, 19.588], [10.284, 1.144, 19.749], [6.326, 2.932, 21.495], [1.451, 2.962, 19.438], [2.534, 4.711, 19.773], [7.821, 8.573, 16.52], [7.574, 2.93, 23.084], [3.482, 8.183, 23.514], [4.913, 4.685, 21.979], [3.836, 4.799, 18.208], [6.549, 6.385, 19.35], [1.079, 2.927, 21.516], [3.797, 2.934, 21.699], [9.061, 8.26, 18.147], [3.661, 8.29, 17.917], [8.028, 10.381, 18.614], [4.912, 8.187, 21.976], [4.914, 1.185, 21.978], [5.318, 3.349, 17.608], [1.038, 8.184, 23.475], [8.721, 4.68, 23.516], [7.791, 0.726, 15.834], [10.168, 8.183, 22.0], [5.176, 4.663, 19.833], [2.443, 3.491, 17.532], [2.926, 8.278, 15.936], [1.038, 1.184, 23.475], [8.724, 1.179, 23.517], [0.002, 2.942, 17.954], [9.052, 6.432, 21.706], [3.481, 4.684, 23.513], [5.289, 6.358, 17.727], [8.134, 2.785, 14.522], [7.735, 4.598, 19.46], [1.056, 3.16, 16.157], [6.285, 9.686, 15.841], [2.701, 6.418, 17.869], [1.263, 9.83, 13.821], [10.451, 9.856, 17.655], [5.231, 1.077, 15.706], [6.903, 6.705, 16.065], [1.146, 1.78, 12.597], [1.858, 10.02, 15.867], [3.529, 8.399, 13.09], [7.354, 8.165, 13.03], [8.617, 4.869, 14.406], [4.5, 3.047, 14.495], [3.855, 0.598, 13.467], [3.725, 7.126, 14.659], [1.984, 8.959, 11.969], [9.972, 4.524, 15.977]]}, "structure_after_r2SCAN": {"cell_angstrom": [10.5, 10.5, 29.0], "elements": "Si Si Si O O Si O Si O O O O O Si O Si O Si O O O Si O O Si O O O O O Si Si Si O Si Si O Si O O O O Si O Si O O O O O Si Si O O O Si Si O O O Si O O Si O O O O O O O O Hf O O O Hf O O O O O O O O O O O Hf Hf O O O O Hf O Hf Hf Hf Hf Hf O O O O Hf O Hf O Hf Hf O O O O Hf O O Hf O Hf Hf Hf O O Hf Hf O Hf Hf O O O O Hf O O O O O O O O O O O Sc Sc O O O O Sc O Mg O Sc Sc O O Sc Mg O", "tags": "1000001001111010101000100000111111001100000110100011111111101111011010001222122122122221111112211121212112121222112111222112211122122121112212211111111111111111111", "positions_angstrom": [[5.451, 5.815, 11.578], [4.351, 6.326, 9.065], [2.448, 8.462, 8.216], [2.838, 4.144, 6.376], [7.627, 9.33, 5.518], [5.653, 1.527, 7.966], [5.088, 0.818, 9.288], [7.677, 0.293, 6.213], [6.146, 0.677, 6.646], [6.755, 4.756, 15.556], [8.79, 5.006, 12.323], [4.111, 6.096, 10.647], [5.369, 7.875, 14.967], [7.079, 5.138, 6.319], [8.189, 9.436, 11.74], [1.261, 4.443, 6.626], [3.125, 3.425, 12.189], [0.442, 7.311, 6.567], [3.893, 9.875, 11.169], [1.574, 8.473, 6.833], [0.241, 3.421, 5.825], [9.214, 2.897, 6.141], [9.172, 4.182, 9.878], [8.537, 1.519, 5.482], [8.112, 7.9, 6.149], [5.745, 7.101, 8.907], [7.882, 7.853, 7.77], [10.353, 6.924, 8.018], [1.104, 3.534, 10.602], [0.228, 10.16, 11.468], [0.097, 7.468, 9.502], [9.243, 9.955, 10.695], [8.178, 5.054, 10.876], [0.395, 6.093, 10.322], [7.291, 6.694, 8.759], [4.309, 4.074, 7.055], [6.099, 7.225, 11.861], [8.68, 1.55, 14.658], [3.362, 9.729, 8.564], [4.557, 2.524, 7.367], [8.149, 4.062, 5.757], [8.451, 0.153, 7.631], [8.473, 1.536, 8.499], [9.608, 8.696, 9.742], [3.698, 0.259, 9.825], [7.405, 5.312, 7.91], [1.551, 8.285, 9.608], [3.285, 7.091, 8.131], [7.002, 2.208, 8.569], [9.685, 7.836, 5.714], [4.338, 9.803, 12.791], [0.301, 0.485, 12.923], [8.179, 6.529, 10.088], [4.928, 5.172, 12.968], [9.949, 1.713, 15.67], [3.712, 1.58, 14.77], [2.045, 2.525, 11.393], [8.988, 0.893, 9.927], [9.293, 0.868, 13.332], [4.376, 4.826, 8.489], [3.684, 4.262, 13.47], [6.538, 4.779, 10.882], [2.744, 5.23, 14.328], [0.256, 4.547, 9.708], [0.984, 4.418, 8.246], [2.677, 1.446, 10.302], [5.839, 9.787, 13.325], [9.368, 2.627, 7.739], [2.226, 1.623, 15.36], [7.318, 6.586, 5.584], [1.026, 5.926, 5.988], [5.529, 4.662, 6.129], [1.138, 10.177, 19.178], [3.544, 6.584, 21.494], [6.031, 1.338, 23.253], [3.544, 10.084, 21.495], [6.167, 3.16, 19.12], [6.073, 6.585, 21.296], [0.826, 6.58, 21.317], [2.12, 1.432, 19.478], [6.03, 4.836, 23.25], [3.232, 1.33, 23.314], [5.411, 1.32, 19.556], [8.471, 8.332, 23.316], [0.786, 4.831, 23.273], [6.031, 8.341, 23.246], [8.8, 3.077, 21.501], [7.401, 8.23, 19.381], [6.116, 9.918, 19.193], [6.32, 2.833, 15.897], [4.86, 8.251, 19.621], [10.223, 4.896, 19.6], [7.526, 2.624, 17.568], [6.073, 10.091, 21.292], [2.083, 6.581, 22.896], [10.162, 8.417, 19.647], [1.094, 6.671, 19.234], [9.144, 4.964, 17.865], [9.918, 1.329, 21.796], [9.174, 1.229, 17.686], [7.324, 10.082, 22.881], [2.426, 10.105, 17.634], [0.828, 10.082, 21.315], [5.209, 9.534, 17.431], [10.217, 6.718, 17.732], [2.082, 3.08, 22.896], [7.793, 6.523, 17.623], [9.915, 4.829, 21.799], [7.915, 6.84, 14.243], [7.324, 6.582, 22.883], [2.082, 10.082, 22.897], [8.8, 10.08, 21.499], [2.196, 8.387, 19.444], [10.04, 1.265, 19.542], [6.075, 3.08, 21.293], [1.214, 3.114, 19.254], [2.308, 4.859, 19.594], [7.668, 8.672, 16.252], [7.323, 3.078, 22.882], [3.231, 8.331, 23.312], [4.662, 4.834, 21.777], [3.608, 4.934, 18.027], [6.333, 6.514, 19.164], [0.828, 3.076, 21.314], [3.546, 3.083, 21.497], [8.845, 8.408, 17.952], [3.482, 8.424, 17.81], [7.848, 10.431, 18.356], [4.661, 8.335, 21.775], [4.663, 1.334, 21.776], [5.076, 3.486, 17.419], [0.787, 8.333, 23.273], [8.47, 4.828, 23.314], [7.576, 0.816, 15.586], [9.916, 8.332, 21.798], [4.947, 4.812, 19.638], [2.203, 3.653, 17.351], [2.77, 8.43, 15.812], [0.787, 1.333, 23.273], [8.473, 1.328, 23.315], [-0.238, 3.074, 17.77], [8.801, 6.581, 21.504], [3.23, 4.833, 23.311], [5.086, 6.484, 17.523], [7.858, 2.887, 14.298], [7.505, 4.715, 19.213], [0.832, 3.274, 15.988], [6.099, 9.777, 15.665], [2.499, 6.567, 17.691], [1.056, 9.896, 13.805], [10.304, 10.007, 17.404], [4.989, 1.129, 15.655], [6.714, 6.789, 15.912], [1.14, 1.813, 12.533], [1.591, 10.098, 15.817], [3.396, 8.474, 13.032], [7.214, 8.249, 13.005], [8.444, 4.925, 14.287], [4.337, 3.099, 14.442], [3.668, 0.655, 13.411], [3.546, 7.217, 14.6], [1.839, 9.01, 11.987], [9.798, 4.644, 15.801]]}, "run_times": ["melt and quench of 2 cells with the learned potential PET-MAD, 64 runs (163 atoms): 2,967 to 6,470 s each on 4 vCPUs (AMD EPYC, Intel Xeon).", "r²SCAN relaxation, 128 runs (163 atoms): 99 to 826 s each on 16 vCPUs (AMD EPYC, Intel Xeon).", "HSE06 single point, 4 runs (163 atoms): 669 to 952 s each on 16 vCPUs (Intel Xeon)."]}